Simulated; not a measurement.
{"formula": "SrNpZrO6", "space_group": "P-31c", "property": "Mössbauer parameters", "of": {"nucleus": "237Np"}, "method": {"name": "r²SCAN", "program": "dft", "known_error": "In our tests its isomer shifts missed 6 measured ones by 6 mm/s on average, of a range of 92."}, "notes": ["The parameters are for atoms at rest. They are calculated with harder PAW data than usual. Velocities are for the γ ray of 59.54 keV. They are calculated without the U, on the structure and in the magnetic order that r²SCAN+U gave. The coupling is eQVzz, for the ground level's tabulated quadrupole moment Q of +3886 mb (Stone, IAEA, INDC(NDS)-0833, 2021).", "The isomer shift is against NpAl₂, from the density at the nucleus by a straight line that is fitted to the measured shifts of 6 sites. So few sites, of which only one is in a metal, make the known error itself unsure. The one of Np(VI) was missed by 16 mm/s when it was left out of the fit. We haven't compared this nucleus's calculated couplings with measured ones.", "Spin–orbit coupling is left out, which can move the gradients at and beside Np. In our tests it moved some heavy elements' by next to nothing, and Bi's in Bi₂Se₃ by over half.", "The gradients are those of the magnetic state, whose order, uneven filling of the orbitals or slight distortion can give a site a gradient or an asymmetry that the structure's symmetry forbids.", "The line was fitted to shifts from −57 to +35 mm/s, so one outside that range may be further off.", "The remaining notes are on the crystal's structure and ground state.", "The ground state's moments on neptunium are the spins alone, without the orbital moments that spin–orbit coupling brings. The real moments on neptunium, and their order, may be quite different, or they may vanish.", "With spin–orbit coupling a gap in r²SCAN+U is usually too narrow, so it needn't be nearer the real one than the gap without.", "r²SCAN+U can choose the wrong magnetic order, or give one to a crystal that really has none."], "caution": "The crystal's structure or ground state is in some doubt; see the notes after the results.", "structure": {"cell": {"a": 5.635, "c": 10.292}, "sites": [["Sr", "2b", 0, 0, 0], ["Np", "2c", "1/3", "2/3", 0.25], ["Zr", "2d", "2/3", "1/3", 0.25], ["O", "12i", 0.0052, 0.3733, 0.1446]], "relaxed_in": "r²SCAN+U (U = 1 eV on Np)", "starting_structure": "a calculated one from the Alexandria database"}, "values": {"sites": {"Np": {"isomer_shift_mm_per_s": -60, "quadrupole_coupling_mm_per_s": null}}}, "ground_state": {"method": "r²SCAN+U", "program": "dft", "energy_above_hull_meV_per_atom": 86, "magnetic_order": "ferromagnetic", "kind_of_order_is_decided_in_this_method": false}, "notes_on_the_results": {"notes": ["At Np the calculation gives a quadrupole coupling eQVzz of +70.45 mm/s, from Vzz = +36.0 along c and η = 0, with Vzz in 10²¹ V/m².", "No quadrupole coupling is given as a value, since the f shell may be partly filled, and this calculation can't be relied on for which of its orbitals are filled.", "No hyperfine field is given, since at Np it usually comes mostly from the 5f electrons' orbital moment, which needs spin–orbit coupling.", "The remaining notes are on the crystal's structure and ground state.", "The magnetic order is undecided, since the lowest states are too close to rank with confidence.", "The gap depends on the order: in r²SCAN+U and on the same k-points, another state, with opposed spins and no net moment, has a gap that is 0.09 eV wider.", "The electrons with a U may settle in several states, and this is the lowest that a search found in this cell."]}, "run_times": {"this_property": ["r²SCAN single point (18 atoms, 48 k-points, spin-polarised): 27 s on 4 vCPUs (Intel Xeon).", "r²SCAN single point (18 atoms, 196 k-points, spin-polarised): 24 s on 16 vCPUs (Intel Xeon).", "r²SCAN single point with electric field gradients (18 atoms, 196 k-points, spin-polarised, 800 eV cutoff): 50 s on 16 vCPUs (Intel Xeon).", "Together these used 22 vCPU-minutes."]}}